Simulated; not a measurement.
{"formula": "SrPdP", "space_group": "P2_13", "property": "Bader charges", "method": {"name": "r²SCAN, with Bader's analysis of the density", "program": "our DFT code", "known_error": "In our tests on over 100 crystals, our DFT code's and VASP's mean charges of an element differed by 0.01 e in the median, and by about 0.3 e at most, in perchlorates, where our DFT code's match a calculation with all the electrons."}, "notes": ["A Bader charge is not an oxidation state: in a salt it's usually smaller, and in an alloy it also counts how the atoms share the space.", "Our own script averages the atoms' charges, and gives any maximum of the density on a bond between two like atoms of a non-metal or metalloid to those atoms.", "Electrons between the atoms, as in an electride, count as an atom's unless the density has a maximum there."], "caution": "The crystal's structure or ground state is in some doubt; see the notes after the results.", "structure": {"cell": {"a": 6.425}, "sites": [["Sr", "4a", 0.1018, 0.1018, 0.1018], ["Pd", "4a", 0.4074, 0.4074, 0.4074], ["P", "4a", 0.8219, 0.8219, 0.8219]], "relaxed_in": "r²SCAN", "starting_structure": "a calculated one from the Alexandria database"}, "values": {"mean_charges_e": {"Sr": 1.4, "Pd": -0.56, "P": -0.83}, "mean_basin_volumes_Å3": {"Sr": 19.3, "Pd": 23.9, "P": 23.1}}, "ground_state": {"method": "r²SCAN", "program": "our DFT code", "energy_above_hull_meV_per_atom": 17, "magnetic_order": "none"}, "notes_on_the_results": {"notes": ["The remaining notes are on the crystal's structure and ground state.", "The crystal lies 17 meV per atom above another structure of this formula, one built by analogy with a form of SrPdAs, in space group P6_3/mmc."]}, "run_times": {"this_property": ["Our DFT code, r²SCAN single point with Bader charges (12 atoms, 432 k-points): 51 s on 4 vCPUs (Intel Xeon)."]}}